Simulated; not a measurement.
{"formula": "CsLiY2S4", "space_group": "Cmcm", "property": "refractive index and optical absorption", "method": {"name": "r²SCAN+rVV10 by independent particles, moved to HSE06's gap, without excitons, local fields, phonons or spin–orbit coupling", "program": "dft", "known_error": "In our tests on 54 crystals with direct gaps over 1.2 eV, it missed the refractive index measured below the gap by 3% on average, while Abbe numbers were about a quarter too high, and absorption near the edge was often only half the measured."}, "notes": ["The onsets share the error of HSE06's gap. In our tests on 150 semiconductors to which it gave 1 to 4 eV, HSE06 missed the measured gap by 0.3 eV on average, and was up to about 1 eV too narrow in ionic ones.", "Coordinates of k are in the reciprocal axes of the conventional cell.", "The remaining notes are on the crystal's structure and ground state.", "The gap in r²SCAN+rVV10 is typically 20 to 30% too narrow, by our tests."], "structure": {"cell": {"a": 4.051, "b": 13.77, "c": 14.046}, "sites": [["Cs", "4c", 0, 0.1047, 0.25], ["Li", "4c", 0, 0.8243, 0.25], ["Y", "8f", 0, 0.3654, 0.0598], ["S", "4a", 0, 0, 0], ["S", "4c", 0, 0.4102, 0.25], ["S", "8f", 0, 0.2583, 0.6028]], "relaxed_in": "r²SCAN+rVV10", "starting_structure": "a calculated one from the Alexandria database"}, "values": {"refractive_index_at_long_wavelengths": 2.23, "electronic_permittivity": 4.99, "refractive_index_at_589_nm": 2.34, "refractive_index_at_589_nm_by_polarisation": {"along a": 2.37, "along b": 2.31, "along c": 2.35}, "birefringence_at_long_wavelengths": 0.039, "birefringence_at_589_nm": 0.052, "abbe_number": 15, "onset_of_direct_absorption_at_1_per_μm_eV": 3.31, "onset_above_band_gap_eV": 0.43, "onset_of_direct_absorption_at_10_per_μm_eV": 3.9, "direct_absorption_at_589_nm_per_μm": 0, "efficiency_of_an_ideal_solar_cell_0.5_μm_thick_by_direct_absorption_percent": 2.1}, "ground_state": {"method": "r²SCAN+rVV10", "program": "dft", "energy_above_hull_meV_per_atom": 14, "magnetic_order": "none"}, "notes_on_the_results": {"notes": ["Every transition is moved up by 0.59 eV, which makes the least direct gap 2.95 eV, as in HSE06. The band gap in HSE06 is 2.88 eV, and without phonons nothing is absorbed between the two.", "The transition across r²SCAN+rVV10's least direct gap, at a point near k = (0, 1, 0.33), is forbidden or nearly so: its Kane energy 2|p|²/m is under 0.01 eV. The first transition at that point whose mean Kane energy is 1 eV or more lies 0.99 eV higher.", "Direct absorption that is under 1 per μm, but can still matter in a thick piece, begins at the least direct gap of 2.95 eV.", "Some polarisation reaches 1 per μm at 3.28 eV, and at 3.66 eV all of them do, a spread of 0.38 eV. By axis, it is first reached at 3.28 eV along a, 3.52 eV along b and 3.66 eV along c.", "Up to 10 eV, the mean ε₂, smoothed by 0.1 eV, has peaks of 6.8 at 4.9 eV, 6.6 at 6.8 eV and 6.3 at 8.1 eV.", "Sunlight (AM1.5G) offers 2.6 mA/cm² above the band gap of 2.88 eV, of which a film 500 nm thick on a mirror, with no reflection at its front, absorbs 0.9 by direct transitions. With only the radiative loss of a perfect absorber with that gap, a film's efficiency would be 2.1%."]}, "run_times": {"this_property": ["HSE06 single point with band energies (16 atoms, 24 k-points, bands at 5 k-points): 20 s on 16 vCPUs (Intel Xeon).", "r²SCAN+rVV10 single point with independent-particle optics (16 atoms, 48 k-points, 24-point k-mesh for the optics, 150 bands, k·p interpolation between the k-points): 1.9 min on 4 vCPUs (Intel Xeon).", "r²SCAN+rVV10 single point with independent-particle optics (16 atoms, 48 k-points, 1 k-point for the optics, 48 empty bands): 43 s on 4 vCPUs (Intel Xeon).", "Together these used 16 vCPU-minutes."]}}